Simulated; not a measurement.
{"formula": "TlSnVBr6", "space_group": "P312", "property": "magnetocrystalline anisotropy and orbital moments", "method": {"name": "r²SCAN with spin–orbit coupling, in the projected form, by second variation", "program": "dft", "known_error": "On insulators with first-row d³ or high-spin d⁵ ions in our tests, it missed the measured anisotropy by up to 0.35 meV per magnetic atom. On eight of those in the DFT code, second variation missed by up to 0.13 meV, which was half of that crystal's measured value, and gave the wrong sign for one with a tiny anisotropy. r²SCAN has no unique form for spins that can tilt. On 60 random magnets with small cells, in the DFT code but with older PAW data and coarser k-meshes, the spin–orbit part in its multicollinear form, which we trust less, differed from the projected form's by a median of 21%, and had the other sign for 6. In the projected form, second variation came within 10% of self-consistent runs for 56 of the 58 of those that had both."}, "notes": ["In the calculated order, spins are opposed in all of the V–V pairs at 6.93 Å and in none at 7.05 Å. The real crystal's pattern can be another.", "With so heavy an element, second variation can be a third off a self-consistent result.", "None of the insulators with first-row d³ or high-spin d⁵ ions that we set against measurement had a measured anisotropy over 0.3 meV per magnetic atom. Where the calculated one was larger, PBE and r²SCAN have differed by as much as a factor of two or three.", "The anisotropy is for 0 K, and includes the dipolar energy. We haven't tested the orbital moments against measurements.", "The remaining notes are on the crystal's structure and ground state.", "In our tests on five chlorides and bromides, the gap in r²SCAN with a U was up to 1.5 eV too narrow.", "r²SCAN+U+rVV10 can choose the wrong magnetic order, or give one to a crystal that really has none."], "values": {"anisotropy_constant_MJ_per_m3": 0.29, "anisotropy_energy_meV_per_magnetic_atom": 0.55, "easy_axis": "c", "direction_is_clear_of_the_known_error": true, "orbital_moments_μB": {"spins along c": {"V": -0.042, "Br": 0.007}, "spins along [1 −1 0]": {"V": -0.036, "Br": 0.006}}}, "structure": {"cell": {"a": 7.047, "c": 6.931}, "sites": [["Tl", "1a", 0, 0, 0], ["Sn", "1d", "1/3", "2/3", 0.5], ["V", "1f", "2/3", "1/3", 0.5], ["Br", "6l", 0.3789, 0.022, 0.7211]], "relaxed_in": "r²SCAN+U+rVV10 (U = 1 eV on V)", "starting_structure": "a calculated one from the Alexandria database"}, "ground_state": {"method": "r²SCAN+U+rVV10", "program": "dft", "energy_above_hull_meV_per_atom": 66, "magnetic_order": "antiferromagnetic"}, "notes_on_the_results": {"notes": ["Spin–orbit coupling is added to the collinear state by second variation. In r²SCAN the spin moments within atomic spheres are Sn ±0.13, V ±2.29, Br ±0.06 μB. This calculation leaves out the U, so its moments and gap differ from the ground state's. Without spin–orbit coupling, and on a rough k-mesh, the gap is about 0.6 eV.", "The easy axis is c. Spins at right angles to it, along [1 −1 0], cost 0.55 meV per magnetic atom more, so K = 0.295 MJ/m³, to within about 0.002 from the k-points and their smearing.", "In meV per magnetic atom, the energy along [1 −1 0] less that along c is made of +0.55 from spin–orbit coupling in second variation and −0.01 from the dipolar fields between the atoms (without a sample's shape). Half the change in each element's spin–orbit energy is Tl −0.04, Sn +0.00, V +0.07, Br +0.48. That splits what two elements cause together equally between them, and would add up to the first part if second order were exact.", "Orbital moments are means over a site's atoms, projected on orthogonalised (Löwdin) atomic orbitals, in second variation, and positive where parallel to the atom's spin.", "The dipolar part is summed over the spin density of the run without spin–orbit coupling. It leaves out each atom's field on itself, taking an atom to be all the points that lie nearest to it.", "In its projected form, r²SCAN sees the spin density only along the direction that is being tested, so a tilt of the spins away from that direction has no exchange field.", "The finest k-mesh has 256 points, with a smearing of 0.05 eV. The directions are compared by their free energies at that smearing. The PAW data and the cutoff, of 429 eV, are the defaults of the DFT code."]}, "run_times": {"this_property": ["r²SCAN single point (18 atoms, 32 k-points, spin-polarised): 19 s on 8 vCPUs (Intel Xeon).", "NumPy and SciPy, dipolar sum over the spin density: 13 s on 8 vCPUs (Intel Xeon).", "r²SCAN single point with force-theorem magnetic anisotropy, continued from the converged state, 2 runs (18 atoms, 32 k-points, spin-polarised): 1.7 min and 2.7 min (256-point k-mesh for the non-self-consistent bands) on 8 vCPUs (Intel Xeon).", "Together these used 40 vCPU-minutes."]}}